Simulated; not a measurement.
{"formula": "Ti2GaN", "space_group": "P6_3/mmc", "property": "thermal expansion", "method": {"name": "the quasi-harmonic approximation to first order (Grüneisen's relation), by finite displacements in r²SCAN", "program": "The DFT code for the forces and stresses, with our own scripts for the phonons and their sums", "known_error": "In our test of r²SCAN on 24 metals, mostly elements, the mean coefficient near 300 K was typically 10% from the measured one, and nine in ten were within 27%, while along an axis r²SCAN and PBEsol differed by up to 7 × 10⁻⁶/K in seven metals, and by 17 in a layered one."}, "notes": ["The phonons are frozen waves at 4 special wavevectors, in supercells of up to 32 atoms, with the crystal pulled and pushed by up to 0.8%.", "The modes and the stiffness are kept as at 0 K, so above 300 K a real crystal's coefficient usually rises further than these do.", "The full quasi-harmonic approximation, which lets the crystal soften as it swells and here, as a simplification, takes each frequency as a straight line in the strain, is no surer than the first order.", "In our test, a finer set of wavevectors typically moved the Grüneisen parameter of a group of modes by under 0.1, but by up to 0.4, and its mean frequency by up to 6%.", "The listed modes are at the volume of 0 K, and their Grüneisen parameters are for pressure from all sides. A single mode's is less sure than a group's, above all at a low frequency.", "In a metal the axes are much less sure than their mean.", "Left out are defects, melting and other changes of phase, and any anharmonicity beyond the modes' shift with strain.", "A mean coefficient is over the directions, and at one temperature unless a range is named. The bulk moduli are Reuss's bound. Those at 0 and 300 K are the static lattice's at those temperatures' volumes, so they have only the softening that comes from swelling. The modes are grouped by frequency, and their Grüneisen parameters are weighted by heat capacity. Those, the thermal pressures and any compliances are at the volume of 0 K with zero-point motion, and the mean coefficient is the thermal pressure over three times the modulus there.", "Wavevectors q are in the reciprocal axes of the conventional cell."], "structure": {"cell": {"a": 2.998, "c": 13.253}, "sites": [["Ti", "4f", "1/3", "2/3", 0.5869], ["Ga", "2c", "1/3", "2/3", 0.25], ["N", "2a", 0, 0, 0]], "relaxed_in": "r²SCAN", "starting_structure": "a calculated one from the Materials Project"}, "values": {"mean_linear_expansion_at_300_K_1e-6_per_K": 8.0, "expansion_by_axis_at_300_K_1e-6_per_K": {"a": 8.6, "b": 8.6, "c": 6.8}, "thermal_pressure_by_axis_at_300_K_MPa_per_K": {"a": 4.1, "b": 4.1, "c": 3.8}, "compliances_at_0_K_per_TPa": {"S11 + S12": 3.01, "S13": -1.01, "S33": 3.99}, "mean_linear_expansion_by_temperature_1e-6_per_K": {"100 K": 3.7, "200 K": 6.7, "300 K": 8.0, "400 K": 8.7, "500 K": 9.1, "700 K": 9.5, "1000 K": 9.8, "1300 K": 10.0}, "mean_linear_expansion_from_300_to_1000_K_1e-6_per_K": 9.3, "fully_quasi_harmonic_expansion_at_300_K_1e-6_per_K": 8.3, "electrons_part_of_expansion_1e-6_per_K": 0.1, "mean_gruneisen_parameter_at_300_K": 1.53, "mean_frequency_by_third_of_the_modes_cm-1": {"lowest": 145, "middle": 274, "highest": 520}, "gruneisen_parameter_by_third_of_the_modes": {"lowest": 1.6, "middle": 1.5, "highest": 1.4}, "part_of_mean_expansion_by_third_of_the_modes_1e-6_per_K": {"lowest": 3.3, "middle": 2.8, "highest": 1.8}, "thermal_pressure_at_300_K_MPa_per_K": 4.0, "zero_point_swelling_percent_of_volume": 0.62, "volume_at_300_K_Å3_per_atom": 13.03, "density_at_300_K_g_per_cm3": 5.72, "static_bulk_modulus_GPa": 171, "bulk_modulus_at_0_K_GPa": 167, "bulk_modulus_at_300_K_GPa": 164, "heat_capacity_at_constant_pressure_at_300_K_J_per_K_mol_atoms": 20.8, "specific_heat_at_300_K_J_per_g_K": 0.463, "electrons_part_of_heat_capacity_J_per_K_mol_atoms": 0.3, "calculated_wavevectors": [{"at": "A", "percent_of_zone": 6.2, "modes_as_cm-1_and_gruneisen_parameter": [[57, 1.6], [57, 1.6], [57, 1.6], [57, 1.6], [89, 1.7], [89, 1.7], [123, 2.0], [123, 2.0], [123, 2.0], [123, 2.0], [220, 1.62], [220, 1.62], [220, 1.62], [220, 1.62], [235, 1.91], [235, 1.91], [364, 1.58], [364, 1.58], [535, 1.38], [535, 1.38], [594, 1.28], [594, 1.28], [594, 1.28], [594, 1.28]]}, {"at": "q = (1/4, 0, 1/2)", "percent_of_zone": 37.5, "modes_as_cm-1_and_gruneisen_parameter": [[95, 1.8], [95, 1.8], [113, 1.3], [113, 1.3], [158, 1.6], [158, 1.6], [185, 1.48], [185, 1.48], [216, 1.6], [216, 1.6], [248, 1.45], [248, 1.45], [253, 1.73], [253, 1.73], [282, 1.62], [282, 1.62], [349, 1.42], [349, 1.42], [535, 1.41], [535, 1.41], [585, 1.35], [585, 1.35], [597, 1.3], [597, 1.3]]}, {"at": "L", "percent_of_zone": 18.8, "modes_as_cm-1_and_gruneisen_parameter": [[90, 2.1], [90, 2.1], [128, 1.7], [128, 1.7], [191, 1.59], [191, 1.59], [250, 1.78], [250, 1.78], [264, 1.03], [264, 1.03], [271, 1.78], [271, 1.78], [287, 1.46], [287, 1.46], [321, 1.2], [321, 1.2], [362, 1.49], [362, 1.49], [524, 1.42], [524, 1.42], [600, 1.31], [600, 1.31], [603, 1.43], [603, 1.43]]}, {"at": "q = (1/4, 1/4, 1/2)", "percent_of_zone": 37.5, "modes_as_cm-1_and_gruneisen_parameter": [[109, 1.4], [109, 1.4], [126, 1.9], [126, 1.9], [187, 1.58], [187, 1.58], [252, 1.88], [252, 1.88], [259, 1.18], [259, 1.18], [272, 1.79], [272, 1.79], [305, 1.18], [305, 1.18], [315, 1.36], [315, 1.36], [347, 1.43], [347, 1.43], [534, 1.42], [534, 1.42], [602, 1.3], [602, 1.3], [604, 1.41], [604, 1.41]]}]}, "measured": ["The measured bulk modulus is 189 GPa, by x-ray diffraction under pressure, on a polycrystal (Manoun et al., Journal of Alloys and Compounds, 2010).", "Measured: bulk modulus 189 GPa (anvil cell compression).", "Measured: bulk modulus 189 GPa (hexagonal, fit to compression data up to about 50 GPa).", "Measured: density 5.75 g/cm³ (hexagonal, from lattice parameters).", "Measured: density 5.75 g/cm³ (theoretical density from lattice parameters)."], "ground_state": {"method": "r²SCAN", "program": "dft", "energy_above_hull_meV_per_atom": 0, "magnetic_order": "none"}, "notes_on_the_results": {"notes": ["The wavevectors were chosen by the learned potentials PET-OMAD and PET-MAD, which give 9.3 and 6.7 × 10⁻⁶/K for the mean coefficient, on structures that the potentials relaxed and DFT didn't. In our tests such a set typically missed a denser one's mean coefficient by 1%, and one time in ten by 4%, and an axis by three times as much.", "No mode at these wavevectors has a negative Grüneisen parameter.", "In DFT the crystal has no imaginary mode at the wavevectors that were calculated for these numbers, near the volume that zero-point motion gives it. The electrons are smeared by 0.25 eV, which can hide an instability that comes from states near the Fermi level. The crystal is stable throughout the zone in the learned potentials PET-OMAD, PET-MAD and PET-OMat, on structures that the potentials relaxed and DFT didn't.", "A separate calculation of its harmonic spectrum, by frozen waves, found no imaginary mode at its own wavevectors."]}, "run_times": {"this_property": ["The learned potential PET-OMAD, relaxation, and quasi-harmonic phonons in supercells (8-atom unit cell): 2.6 min on 4 vCPUs (AMD EPYC).", "The learned potential PET-MAD, relaxation, and quasi-harmonic phonons in supercells (8-atom unit cell): 2.8 min on 4 vCPUs (AMD EPYC).", "The learned potential PET-OMat, relaxation, and quasi-harmonic phonons in supercells (8-atom unit cell): 2.6 min on 4 vCPUs (AMD EPYC).", "r²SCAN single point, 12 runs (8 atoms, 1,156 k-points): 13 to 26 s each on 4 vCPUs (AMD EPYC), summing to 3.3 min.", "r²SCAN single point, 52 runs: from 18 s (16 atoms, 132 k-points) to 3.6 min (32 atoms, 72 k-points) on 16 vCPUs, summing to 47 min.", "Together these used 13 vCPU-hours."]}}